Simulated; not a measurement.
{"formula": "CaSc2TiO6", "space_group": "R3", "property": "doping limits", "method": {"name": "r²SCAN supercells of the charged native defects, at one k-point, corrected for their size, and set against HSE06's band edges", "program": "VASP 6.6.1, with our DFT code for the band edges and the permittivity, and pydefect 0.10.1 for the correction", "known_error": "Where two crystals' limits differed by 0.75 eV or more, the one with the lower value had reached the higher measured carrier density in 26 of 26 p-type pairs, mostly against three oxides, and 36 of 47 n-type ones, and in wide gaps the limits can be too hopeful by 0.7 eV or more."}, "notes": ["The limits are from vacancies of Ca, Sc, Ti and O; interstitial Ca, Sc, Ti and O; the antisites O on Ca, O on Sc, O on Ti, Ca on O, Sc on O, Sc on Ca, Ti on O, Ti on Ca, Ti on Sc, Ca on Sc, Ca on Ti and Sc on Ti. Net charges are in brackets, with any spin. With its electrons paired, each is taken at its usual charges, or, if it has none, at growing charges of both signs, up to one that is too great for it, and beyond 4 only as far as its ions' full charges lead. Unpaired electrons are tried where one of those states has a level for them. A listed state needn't be the defect's stable one anywhere in the gap, and at a high charge may include carriers that the host traps beside it. The supercell has 60 atoms, and its images lie 9.5 Å apart. There, at one mean-value k-point, away from Γ, VASP relaxed 143 defect structures with PBEsol, and then, with r²SCAN, each defect's best at each charge that it held. A relaxation stops, often at its first step in the second functional, once it is predicted to gain under 4 meV more in the first or 8 meV in the second, and that gain is counted. One that runs out of steps may have up to 50 meV left. The size correction (after Kumagai and Oba) uses a static permittivity of 21 to 22 by axis.", "A limit is the Fermi level at which the first of these native defects costs nothing, and says nothing of whether a dopant dissolves or is shallow.", "The remaining notes are on the crystal's structure and ground state.", "In a wide-gap oxide of Ti, V, Nb, Ta, Mo or W, the gap in r²SCAN is typically 0 to 15% below the measured edge of absorption, by our tests."], "caution": "Some of these results are doubtful; see the notes after them.", "structure": {"cell": {"a": 5.356, "c": 14.302}, "sites": [["Ca", "3a", 0, 0, 0], ["Sc", "3a", 0, 0, 0.2195], ["Sc", "3a", 0, 0, 0.7236], ["Ti", "3a", 0, 0, 0.5177], ["O", "9b", 0.0182, 0.3345, 0.1246], ["O", "9b", 0.0786, 0.7088, 0.2828]], "relaxed_in": "r²SCAN", "starting_structure": "a calculated one from the Alexandria database"}, "values": {"host_band_gap_eV": 5.21, "p_type_limit_above_valence_band_eV": 2.04, "n_type_limit_below_conduction_band_eV": 0.78, "growth_for_these_limits": "the best for each doping", "are_only_lower_bounds": true}, "ground_state": {"method": "r²SCAN", "program": "our DFT code", "energy_above_hull_meV_per_atom": 74, "magnetic_order": "none"}, "notes_on_the_results": {"notes": ["Aligned by the mean electrostatic potential, HSE06's valence-band top lies 0.70 eV below r²SCAN's, and its conduction-band bottom 0.61 eV above r²SCAN's, whose gap is 3.90 eV with the supercell's settings. HSE06 can make a gap this wide too narrow, and both limits too hopeful. In our tests the limits were up to 0.7 eV too hopeful in main-group oxides and nitrides, and the gaps fell shortest in salts, while those of titanates and a tantalate were about right. The chemical potentials are bounded by the crystal's competing phases, calculated in our DFT code with r²SCAN at 0 K, and by O₂ at 1000 K and 1 bar, with free energies from CODATA and the NIST-JANAF tables. Any lower form of its own formula is ignored. These energies put the crystal 74 meV per atom above its competing phases of other formulas, so it is taken as level with them, which narrows the chemical potentials' range or fixes them. No growth is in equilibrium with so unstable a crystal. Its own atoms' chemical potentials are on average 0.07 eV higher than those that are used, and one element's may be many times that, which could shift a limit either way.", "p-type limit: 2.04 eV, counted from the valence-band top into the gap. With the Fermi level there, Sc on Ca (+) and Ti on Sc (+) cost nothing. This is with chemical potentials, counted from the elements at 0 K, of −5.45 eV for Ca, −7.99 eV for Sc, −8.48 eV for Ti and −1.10 eV for O, in equilibrium with O₂ gas at 1000 K and 1 bar, solid Sc₂O₃ from the Materials Project, solid CaTiO₃ from the Materials Project and solid CaSc₂O₄ from the Materials Project.", "In that growth, with the Fermi level at the valence-band top, the formation energies, in the order in which the donors would pin it, are −2.04 eV for Sc on Ca (+), −2.03 eV for Ti on Sc (+), −3.50 eV for Ti on Ca (2+), −5.42 eV for interstitial Ti (4+), −3.77 eV for interstitial Sc (3+), −2.34 eV for the O vacancy (2+), −5.82 eV for Ti on O (6+), −2.79 eV for interstitial Ti (3+, spin 1/2), −4.39 eV for Sc on O (5+), −3.26 eV for Ti on O (5+, spin 1/2), −2.58 eV for Ca on O (4+), −1.08 eV for interstitial Ca (2+), −1.85 eV for Sc on O (4+, spin 1/2), −0.45 eV for interstitial Sc (2+, spin 1/2), −0.33 eV for Ti on O (4+, spin 1), 0.41 eV for Ca on O (3+, spin 1/2), 0.41 eV for Ti on Ca (+, spin 1/2), 1.46 eV for Sc on O (3+, spin 1), 2.45 eV for Ti on O (3+, spin 1/2), 1.16 eV for the O vacancy (+, spin 1/2), 2.50 eV for O on Ca (2+), 4.89 eV for O on Ti (3+, spin 3/2), 5.48 eV for O on Sc (3+), 4.01 eV for Ca on O (2+, spin 1), 4.22 eV for O on Sc (2+, spin 1/2), 4.98 eV for Sc on O (2+, spin 1/2), 2.53 eV for interstitial Ca (+, spin 1/2), 5.83 eV for Ti on O (2+), 3.14 eV for O on Ca (+, spin 1/2), 6.52 eV for O on Ti (2+, spin 1), 4.25 eV for O on Sc (+), 7.36 eV for O on Ti (+, spin 1/2), 7.86 eV for Ca on O (+, spin 1/2) and 9.19 eV for Sc on O (+). Where a defect costs more at a greater charge, by these energies it never takes that charge with the Fermi level in the gap. Sc on Ca (+) has 6 O at 2.05 to 2.32 Å, where Ca had 6 O at 2.24 to 2.49 Å.", "n-type limit: 0.78 eV, counted from the conduction-band bottom into the gap. With the Fermi level there, Sc on Ti (−) costs nothing. This is with chemical potentials, counted from the elements at 0 K, of −2.42 eV for Ca, −2.74 eV for Sc, −1.00 eV for Ti and −4.60 eV for O, in equilibrium with solid Sc₂O₃ from the Materials Project, solid CaTiO₃ from the Materials Project, solid TiO from the Materials Project and solid Ti₂O₃ from the Materials Project.", "In that growth, with the Fermi level at the conduction-band bottom, the formation energies, in the order in which the acceptors would pin it, are −0.78 eV for Sc on Ti (−), −1.22 eV for the Ca vacancy (2−), −0.48 eV for Ca on Sc (−), −1.27 eV for the Sc vacancy (3−), −0.41 eV for Ca on Ti (2−), −0.22 eV for O on Ca (4−), −0.25 eV for O on Sc (5−), 0.42 eV for the Ti vacancy (4−), 0.57 eV for interstitial O (2−), 1.92 eV for O on Ti (6−), 2.51 eV for O on Sc (4−, spin 1/2), 2.29 eV for O on Ca (3−, spin 1/2), 4.28 eV for O on Ti (5−, spin 1/2), 3.69 eV for the Ti vacancy (3−, spin 1/2), 4.27 eV for O on Sc (3−), 5.85 eV for O on Ti (4−), 4.39 eV for O on Ca (2−), 2.75 eV for the Ca vacancy (−, spin 1/2), 8.69 eV for O on Ti (3−, spin 1/2), 3.37 eV for interstitial O (−, spin 1/2), 3.65 eV for Ca on Ti (−, spin 1/2), 7.35 eV for Ti on O (2−, spin 1), 7.69 eV for O on Sc (2−, spin 1/2), 11.69 eV for O on Ti (2−), 7.10 eV for Ti on O (−, spin 1/2), 9.21 eV for O on Ca (−, spin 1/2), 10.87 eV for O on Sc (−) and 15.41 eV for O on Ti (−, spin 1/2). Where a defect costs more at a greater charge, by these energies it never takes that charge with the Fermi level in the gap. Sc on Ti (−) has 6 O at 2.08 to 2.15 Å, where Ti had 6 O at 1.93 to 2.05 Å.", "O on Ca (4+), O on Ca (3+) and O on Ti (4+) are left out, since each doesn't hold that charge here, and takes electrons from the valence band or from distant atoms. Ca on O (2−), Ca on O (−), Sc on O (−), Ti on O (4−) and Ti on O (3−) are left out, since each doesn't hold that charge here, and gives electrons to the conduction band or to distant atoms. Whether a defect holds a charge was tested only in PBEsol or r²SCAN, so a state that is left out might be held with the Fermi level between r²SCAN's band edge and HSE06's. A hole or an electron in a wide orbital that is made of a band's own states is taken to move with that band's edge from r²SCAN to HSE06. The formation energies above include that change, which is 1.40 eV for O on Sc (3+), 0.70 eV for O on Ca (−, spin 1/2), 1.84 eV for Ti on O (2−, spin 1) and 0.61 eV for Ti on O (−, spin 1/2).", "A self-trapped electron in the perfect crystal, which isn't counted here, costs nothing with the Fermi level 0.83 eV below the conduction-band bottom, so by this method it pins the Fermi level there first."]}, "run_times": {"this_property": ["Our DFT code, r²SCAN single point (10 atoms, 98 k-points): 8 s on 4 vCPUs (Intel Xeon).", "Our DFT code, HSE06 single point with band energies (10 atoms, 50 k-points, bands at 3 k-points): 33 s on 16 vCPUs (AMD EPYC).", "Our DFT code, r²SCAN single point with band energies (10 atoms, 196 k-points, bands at 4 k-points): 16 s on 4 vCPUs (AMD EPYC).", "Our DFT code, r²SCAN DFPT Γ-point phonons, permittivity and Born charges with their ground state (10 atoms, 98 k-points, further k-points of its own for the field's response): 20 s on 16 vCPUs (AMD EPYC).", "pydefect, finite-size charge corrections, 211 runs: 1 to 3 s each on 4 vCPUs, summing to 7.6 min.", "Its runs, timed or not, include those on the perfect crystal, and any on an element, but not those behind its hull of competing phases."]}}